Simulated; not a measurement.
{"formula": "Ca2Co", "space_group": "C2/m", "property": "altermagnetism and spin splitting", "method": {"name": "r²SCAN+rVV10", "program": "dft", "known_error": "Its classing of a given order agreed with a second analysis for all 137 antiferromagnets in our tests, so it is as sure as the calculated order and structure."}, "notes": ["The remaining notes are on the crystal's structure and ground state.", "r²SCAN puts the magnetic metals Cr, Fe and Co too low in energy beside many of their compounds, so one that has been made can seem unstable, most of all where that element is among its competing phases.", "r²SCAN+rVV10 can give a metal moments that are too large, or that the real one lacks, and can choose the wrong order."], "structure": {"cell": {"a": 15.285, "b": 3.987, "c": 6.006, "beta": 101.67}, "sites": [["Ca", "4i", 0.086, 0, 0.2951], ["Ca", "4i", 0.3384, 0, 0.175], ["Co", "4i", 0.2617, 0, 0.5853]], "relaxed_in": "r²SCAN+rVV10", "starting_structure": "a calculated one from the Open Quantum Materials Database"}, "values": {"is_altermagnet": false, "largest_spin_moment_within_a_sphere_μB": 1.72}, "ground_state": {"method": "r²SCAN+rVV10", "program": "dft", "energy_above_hull_meV_per_atom": 129, "magnetic_order": "antiferromagnetic"}, "notes_on_the_results": {"notes": ["In the calculated order, spins are parallel out to 3.99 Å, and opposed in all of the Co–Co pairs at 5.44 Å and in all at 6.01 Å. The real crystal's pattern can be another.", "It isn't an altermagnet, since a translation takes one spin's atoms to the other's, which makes the two spins' bands the same at every k-point. None of the orders that were searched is one."]}}